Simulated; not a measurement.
{"formula": "In2NpBr4Cl2", "space_group": "C2/m", "property": "band gap", "method": {"name": "HSE06, without phonons or spin–orbit coupling", "program": "dft", "known_error": "We have no test on such magnets, and in our tests on four magnetic dioxides of actinides HSE06 missed the measured gap by 0.3 eV on average."}, "notes": ["Spin–orbit coupling, which is left out, splits a partly filled f shell, and may change this gap markedly.", "Coordinates of k are in the reciprocal axes of the conventional cell.", "The remaining notes are on the crystal's structure and ground state.", "A partly filled 5f shell has several states in r²SCAN, and a calculation can end in one that is up to 0.1 eV per atom above the lowest, with another gap and another ranking of the magnetic orders.", "The ground state's moments on neptunium are the spins alone, without the orbital moments that spin–orbit coupling brings. The real moments on neptunium, and their order, may be quite different, or they may vanish.", "r²SCAN puts the filled 5f levels of neptunium too high and the empty ones too low, so the real gap may be much wider than r²SCAN's, as it was by 1.5 to 2 eV in our tests of three dioxides.", "r²SCAN+rVV10 can choose the wrong magnetic order, or give one to a crystal that really has none."], "caution": "The crystal's structure or ground state is in some doubt; see the notes after the results.", "structure": {"cell": {"a": 12.438, "b": 7.565, "c": 6.248, "beta": 97.43}, "sites": [["In", "4i", 0.317, 0, 0.7491], ["Np", "2a", 0, 0, 0], ["Br", "8j", 0.1115, 0.2575, 0.8024], ["Cl", "4i", 0.1528, 0, 0.3182]], "relaxed_in": "r²SCAN+rVV10", "starting_structure": "a calculated one from the Alexandria database"}, "values": {"band_gap_eV": 2.41, "gap_type": "direct", "valence_top_at": "zone-boundary point k = (0.5, 0.5, −0.5)", "conduction_bottom_at": "zone-boundary point k = (0.5, 0.5, −0.5)", "least_direct_gap_eV": 2.41, "band_gap_with_spin_orbit_eV": null}, "ground_state": {"method": "r²SCAN+rVV10", "program": "dft", "energy_above_hull_meV_per_atom": 118, "band_gap_eV": 1.41, "band_gap_with_spin_orbit_eV": 1.36, "magnetic_order": "ferromagnetic", "kind_of_order_is_decided_in_this_method": false}, "notes_on_the_results": {"notes": ["Both edges belong to the majority spin.", "HSE06 with spin–orbit coupling isn't set up here for magnets. The change that the coupling makes in r²SCAN+rVV10 would leave a gap of 2.36 eV, but what it does to this partly filled shell there needn't hold in HSE06.", "The remaining notes are on the crystal's structure and ground state.", "The crystal's relaxation moved far from the starting structure.", "The magnetic order is undecided, since the lowest states are too close to rank with confidence.", "The gap depends on the order: in r²SCAN+rVV10 and on the same k-points, another state, with opposed spins and no net moment, has a gap that is 0.10 eV wider.", "A run with spin–orbit coupling can settle in several states, so it was started both afresh and from the saved density of a run without the coupling. The start from the density gives the values with the coupling, since it ended 168 meV per Np atom below the fresh start, which had a gap of 1.17 eV. These starts can't rule out a still lower state. Each run that read the density was on the DFT code, and its time includes a repeat of the run that saved it."]}, "run_times": {"this_property": ["HSE06 single point with band energies, 2 runs (9 atoms, 36 k-points, bands at 3 k-points, spin-polarised): 3.1 to 4.1 min each on 16 vCPUs (Intel Xeon).", "PBEsol+U single point, 3 runs (9 atoms, 9 k-points, spin-polarised): 15 to 94 s each on 4 vCPUs (Intel Xeon), summing to 2.1 min.", "PBEsol+U search for the lowest filling of the orbitals (9 atoms, 9 k-points, spin-polarised, light settings): 69 s on 4 vCPUs (Intel Xeon).", "Together these used 2.1 vCPU-hours."]}}